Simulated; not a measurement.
{"formula": "AlVO4", "space_group": "C2/m", "property": "electric field gradients and quadrupole couplings", "method": {"name": "r²SCAN", "program": "dft", "known_error": "In our tests on 74 crystals, 83 quadrupole couplings of various elements lay typically 10% from the measured ones, and within 25% four times in five, though small ones can be far off."}, "notes": ["The gradients are for atoms at rest. Vzz is the tensor's principal value of largest size. A coupling is the size of eQVzz/h, for the isotope's tabulated quadrupole moment Q (Stone, IAEA, INDC(NDS)-0833, 2021). A site's number counts its element's sites in the structure's order.", "The remaining notes are on the crystal's structure and ground state.", "In our tests on thirteen oxides of pentavalent V, the gap in r²SCAN was from 13% narrower than the measured one to 30% wider, and more often wider."], "caution": "The crystal's structure or ground state is in some doubt; see the notes after the results.", "structure": {"cell": {"a": 11.665, "b": 3.601, "c": 6.372, "beta": 107.87}, "sites": [["Al", "4i", 0.2053, 0, 0.3179], ["V", "4i", 0.1012, 0, 0.7386], ["O", "4i", 0.0515, 0, 0.3465], ["O", "4i", 0.1405, 0, 0.0088], ["O", "4i", 0.2616, 0, 0.6476], ["O", "4i", 0.3667, 0, 0.3027]], "relaxed_in": "r²SCAN", "starting_structure": "a calculated one from the Alexandria database"}, "values": {"sites": {"Al": {"Vzz_1e21_V_per_m2": -1.8, "asymmetry": 0.7, "Vzz_axis": "along b (towards a neighbouring O)", "isotope": "27Al", "quadrupole_coupling_size_MHz": 6.37, "highest_NQR_line_MHz": 1.77}, "V": {"Vzz_1e21_V_per_m2": 2.39, "asymmetry": 0.52, "isotope": "51V", "quadrupole_coupling_size_MHz": 3.01, "highest_NQR_line_MHz": 0.626}, "O1": {"Vzz_1e21_V_per_m2": -3.4, "asymmetry": 0.59, "isotope": "17O", "quadrupole_coupling_size_MHz": 2.11, "highest_NQR_line_MHz": 0.596}, "O2": {"Vzz_1e21_V_per_m2": 2.13, "asymmetry": 0.45, "isotope": "17O", "quadrupole_coupling_size_MHz": 1.32, "highest_NQR_line_MHz": 0.38}, "O3": {"Vzz_1e21_V_per_m2": -1.9, "asymmetry": 0.67, "isotope": "17O", "quadrupole_coupling_size_MHz": 1.18, "highest_NQR_line_MHz": 0.329}, "O4": {"Vzz_1e21_V_per_m2": 7.19, "asymmetry": 0.37, "isotope": "17O", "quadrupole_coupling_size_MHz": 4.45, "highest_NQR_line_MHz": 1.3}}}, "ground_state": {"method": "r²SCAN", "program": "dft", "energy_above_hull_meV_per_atom": 11, "magnetic_order": "none"}, "notes_on_the_results": {"notes": ["By Löwdin's projections, Al's p orbital along the axis of Vzz holds 0.42 electrons, and the two across it 0.42 each on average. These counts move charge from anions to cations, so they compare only between sites with like neighbours, and to about 0.03 electron. In our tests an imbalance of under 0.2 electron followed the gradient poorly.", "The remaining notes are on the crystal's structure and ground state.", "The crystal lies 11 meV per atom above another structure of this formula, one from the Materials Project in space group P-1."]}, "run_times": {"this_property": ["r²SCAN single point with electric field gradients (12 atoms, 300 k-points): 16 s on 4 vCPUs (AMD EPYC).", "r²SCAN single point (12 atoms, 300 k-points): 20 s on 4 vCPUs (AMD EPYC).", "Together these used 2.4 vCPU-minutes."]}}